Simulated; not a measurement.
{"formula": "CsNa3I4", "space_group": "Cmmm", "property": "refractive index and optical absorption", "method": {"name": "r²SCAN with spin–orbit coupling, by independent particles, with the shift that would give HSE06's gap without the coupling, and without excitons, local fields or phonons", "program": "dft", "known_error": "In our tests it missed 15 measured gaps of compounds of Tl, Pb or Bi by 0.4 eV on average, mostly too low, and eight refractive indices were 4% too high."}, "notes": ["Each transition is smeared by 0.1 eV, which limits how well an onset is placed.", "The onsets rest on HSE06's gap, which is too narrow in such halides, and leave out excitons, which lower a real edge and so take back part of that error. In our tests on five, that gap lay from 1.5 eV under the measured edge of absorption to 0.3 above it.", "The remaining notes are on the crystal's structure and ground state.", "The gap of a halide in r²SCAN+rVV10 is typically 25 to 35% too narrow, by our tests.", "With spin–orbit coupling a gap in r²SCAN+rVV10 is usually too narrow, so it needn't be nearer the real one than the gap without."], "values": {"refractive_index_at_long_wavelengths": 1.81, "electronic_permittivity": 3.28, "refractive_index_at_589_nm": 1.86, "refractive_index_at_589_nm_by_polarisation": {"along a": 1.87, "along b": 1.86, "along c": 1.85}, "birefringence_at_long_wavelengths": 0.011, "birefringence_at_589_nm": 0.012, "abbe_number": 23, "onset_of_direct_absorption_at_1_per_μm_eV": 4.1, "onset_above_band_gap_eV": 0.06, "onset_of_direct_absorption_at_10_per_μm_eV": 5.3, "direct_absorption_at_589_nm_per_μm": 0, "efficiency_of_an_ideal_solar_cell_0.5_μm_thick_by_direct_absorption_percent": 0.0}, "structure": {"cell": {"a": 9.747, "b": 13.562, "c": 4.702}, "sites": [["Cs", "2a", 0, 0, 0], ["Na", "2b", 0.5, 0, 0], ["Na", "4f", 0.25, 0.25, 0.5], ["I", "4h", 0.2842, 0, 0.5], ["I", "4i", 0, 0.2667, 0]], "relaxed_in": "r²SCAN+rVV10", "starting_structure": "a calculated one from the Alexandria database"}, "ground_state": {"method": "r²SCAN+rVV10", "program": "dft", "energy_above_hull_meV_per_atom": 67, "magnetic_order": "none"}, "notes_on_the_results": {"notes": ["Every transition is moved up by 0.31 eV, which without the coupling would make the least direct gap 4.33 eV, as in HSE06. The coupling narrows r²SCAN's least direct gap by 0.29 eV, to 3.73 eV, which the shift makes 4.04 eV. It narrows r²SCAN's band gap by 0.29 eV, and the same change turns the 4.33 eV in HSE06 into 4.04 eV.", "The polarisations' onsets lie close together: their spread, from where one reaches 1 per μm to where all do, is 0.02 eV.", "Up to 11 eV, the mean ε₂, smoothed by 0.1 eV, has peaks of 5.3 at 6.5 eV and 5.4 at 8.2 eV.", "Without the coupling, by the same functional and shift, absorption would reach 1 per μm at 4.39 eV, which is 0.06 eV above its band gap of 4.33 eV; the index at 589 nm would be 1.86; the Abbe number would be 23.9; a film's efficiency would be 0.0%."]}, "run_times": {"this_property": ["r²SCAN single point, 2 runs (8 atoms): 7 s (32 k-points) and 10 s (120 k-points) on 4 vCPUs (Intel Xeon).", "r²SCAN single point with band energies, 2 runs (8 atoms, 32 k-points): 6 s (bands at 4 k-points) and 16 s (bands at 64 k-points) on 4 vCPUs (Intel Xeon).", "HSE06 single point with band energies (8 atoms, 16 k-points, bands at 1 k-point): 15 s on 16 vCPUs (Intel Xeon).", "r²SCAN+SOC single point with band energies (8 atoms, 32 k-points, with a search for the band edges over many further k-points): 14 s on 16 vCPUs (Intel Xeon).", "r²SCAN+SOC single point with independent-particle optics (8 atoms, 105 k-points, 2,835-point k-mesh for the optics, 210 bands): 10 min on 16 vCPUs (Intel Xeon).", "r²SCAN single point with independent-particle optics (8 atoms, 105 k-points, 2,835-point k-mesh for the optics, 105 bands): 66 s on 16 vCPUs (Intel Xeon).", "r²SCAN single point with independent-particle optics (8 atoms, 54 k-points, 105 bands, k·p interpolation between the k-points): 66 s on 4 vCPUs (Intel Xeon).", "Together these used 3.2 vCPU-hours."]}}